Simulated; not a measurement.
{"formula": "YSc2Zn2", "space_group": "P4/mbm", "property": "orbital make-up of the electronic states", "method": {"name": "r²SCAN, with Löwdin's projections of the states", "program": "our DFT code", "known_error": "In our tests on 61 crystals, our DFT code and VASP agreed within 0.05 eV on a centre and 1 point on a share nine times in ten, but another choice of orbitals often changes a share by 10 to 60% of itself, and typically moves a centre by 0.1 eV, or by 0.3 for an early metal's d and 0.7 for a metal's p."}, "notes": ["Our DFT code projects the states on free atoms' orbitals, made orthogonal by Löwdin's method, and our own script averages over energy, so counts and shares are approximate.", "A shell's centre is the mean energy of the middle 80% of its filled states, over all its element's atoms, and its marks are the means around their 10% and 90% points. Its count includes its share of the bonds, so a formally empty shell has one too.", "In our tests against measurement (in arXiv:1505.05245 and arXiv:2007.11150), r²SCAN put the d states of Zn and Cd 1.6 to 3.2 eV too high.", "Energies are from the Fermi level, and states are counted down to −17 eV. A shell may have gaps between its marks, so its centre is a mean and needn't be a level. Weight in a distant band can pull a mark far out, and the centre too.", "Densities of states are of both spins, and are converged to about 5%, except beside narrow peaks and in dips. Those at the Fermi level are averaged over about 0.1 eV, so beside a steep edge they take in its tail.", "The rest of the states lies in shells that aren't named, such as most elements' outer s, or in no orbital, as between the atoms. Most metals' empty p shells aren't projected on, so their neighbours' counts and shares take in part of that weight.", "The d shells of Y and Sc are wide enough to take in part of the neighbours' states, so their weight in the filled states and at the Fermi level can be too high."], "values": {"filled_shells": {"Y 4d": {"electrons_per_atom": 2.4, "centre_eV": -1.18, "lower_mark_eV": -3.9, "upper_mark_eV": -0.2}, "Sc 3d": {"electrons_per_atom": 2.0, "centre_eV": -1.16, "lower_mark_eV": -4.0, "upper_mark_eV": -0.2}, "Zn 3d": {"electrons_per_atom": 9.9, "centre_eV": -7.16, "lower_mark_eV": -7.3, "upper_mark_eV": -7.0}}, "states_at_the_fermi_level_per_eV_per_atom": 0.65, "mean_states_per_eV_per_atom_in_ranges_from_the_fermi_level": {"−1.5 to 0 eV": 0.85, "−0.3 to 0 eV": 0.91, "0 to 0.3 eV": 1.2, "0 to 1.5 eV": 1.05}, "shares_at_the_fermi_level_percent": {"Sc 3d": 52, "Y 4d": 24, "Zn 3d": 1, "the rest": 23}, "states_at_the_fermi_level_per_eV_per_atom_of_its_element": {"Y 4d": 0.79, "Sc 3d": 0.85, "Zn 3d": 0.013}}, "structure": {"cell": {"a": 7.858, "c": 3.52}, "sites": [["Y", "2a", 0, 0, 0], ["Sc", "4h", 0.1703, 0.6703, 0.5], ["Zn", "4g", 0.3747, 0.8747, 0]], "relaxed_in": "r²SCAN", "starting_structure": "a calculated one from the Alexandria database"}, "ground_state": {"method": "r²SCAN", "program": "our DFT code", "energy_above_hull_meV_per_atom": 91, "magnetic_order": "none"}, "notes_on_the_results": {"notes": ["Within 1.5 eV of the Fermi level the density of states, per eV and atom and averaged over about 0.1 eV, is highest (1.48) at +0.30 eV. It stays above half of that from +0.03 to +1.38 eV. Within 1.5 eV of the Fermi level it is lowest (0.54) at the lower end of that range."]}, "run_times": {"this_property": ["Our DFT code, r²SCAN single point with density of states (10 atoms, 250 k-points, 1,539-point k-mesh for the density of states): 19 s on 16 vCPUs (AMD EPYC)."]}}